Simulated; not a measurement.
{"formula": "Zr3Pt", "space_group": "Pm-3n", "property": "plasma frequency and Fermi velocity", "method": {"name": "r²SCAN", "program": "The DFT code and BoltzTraP2 26.3.1", "known_error": "In our tests on 28 metals, its plasma frequencies missed the measured ones by 13% in the median and were mostly too high, most of all in the magnets Fe and FeSn, at 1.7 and 2.6 times the measured."}, "notes": ["BoltzTraP2 interpolated the bands from 140 irreducible k-points. The sums over the Fermi surface are at 300 K, without spin–orbit coupling. The plasma frequency is Drude's, unscreened. All electrons are taken to have one mean free path λ, which isn't calculated. Correlations that make electrons heavier are left out."], "caution": "The crystal's structure or ground state is in some doubt; see the notes after the results.", "values": {"plasma_frequency_eV": 3.88, "rms_fermi_velocity_1e5_m_per_s": 3.07, "resistivity_times_mean_free_path_1e-16_ohm_m2": 11.0}, "structure": {"cell": {"a": 5.442}, "sites": [["Zr", "6c", 0.25, 0, 0.5], ["Pt", "2a", 0, 0, 0]], "relaxed_in": "r²SCAN", "starting_structure": "a calculated one from the Alexandria database"}, "ground_state": {"method": "r²SCAN", "program": "dft", "energy_above_hull_meV_per_atom": 31, "magnetic_order": "none"}, "notes_on_the_results": {"notes": ["On their own k-mesh, these sums have 1.23 states per eV and atom at the Fermi level.", "The remaining notes are on the crystal's structure and ground state.", "The crystal lies 31 meV per atom above another structure of this formula, one from our own calculations in space group I-42m."]}, "run_times": {"this_property": ["r²SCAN single point with band energies, 4 runs (8 atoms, 7×7×7 k-mesh): from 9 s (bands at 28 k-points) to 17 s (bands at 140 k-points) on 4 vCPUs (AMD EPYC), summing to 50 s.", "r²SCAN single point with band energies, 2 runs (8 atoms, 7×7×7 k-mesh, bands at 320 k-points): 12 to 14 s each on 16 vCPUs (AMD EPYC).", "BoltzTraP2, band interpolation and Boltzmann transport, 3 runs (8 atoms, 8 bands): from 4 s (60 irreducible k-points) to 5 s (140 irreducible k-points) on 4 vCPUs (AMD EPYC), summing to 14 s.", "Together these used 11 vCPU-minutes."]}}